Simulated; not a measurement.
{"material": "amorphous Tb₂Ti₂O₇ on GaN", "family": "amorphous insulators on GaN and silicon carbide", "design": {"channel": "GaN", "host": "Tb", "guest": "Ti", "share": 0.5, "nitrogen": 0}, "what": "one cell of amorphous Tb₂Ti₂O₇", "formula": "Tb18Ti18O63", "method": "Quenched from the melt with the learned potential PET-MAD, which also gave the vibrations, and relaxed with its cell in r²SCAN (our DFT code). The gap with vibrations is from one snapshot, so its difference from the gap at rest is noisy. A gap is at Γ. It passes over one filled level for every 20 anions, and up to as many empty ones that are spread over fewer than ten atoms. The optical permittivity is from r²SCAN in VASP.", "check_against_measurements": {"summary": "Barriers for holes were compared with 18 photoemission values from three groups, mostly of simple oxides on GaN. A change of insulator within one group's values was 0.63 eV off, against 1.03 eV for predicting no change, but among the metal oxides alone it was hardly better than predicting no change. Barriers for electrons failed the same check (1.6 eV off, no better than no change), and oxynitrides, the interface's own dipole and the other properties are unchecked.", "properties": {"barrier for holes": {"bar": "missed, with an error in a change of 0.63 eV, where 0.5 was allowed and predicting no change gives 1.03", "least_change_taken_as_resolved": "0.65 eV"}}, "failed": {"barrier for electrons": "an error in a change of 1.63 eV, against a bar of 0.50 and 1.60 for predicting no change"}}, "known_limit": "Against 12 measured cases on GaN and SiC, ten of this method's conduction edges were within about 0.8 eV, as often high as low. MgO's was about 3 eV too low, and that of an oxide of Al and Ti 1.5 eV too high. So a change in the barrier for electrons between insulators was no better than predicting none. Where our DFT code holds a lanthanide's 4f shell in the core, it uses pslibrary's PAW files with an added f projector. That projector was set by agreement with VASP, so a repeat in VASP isn't wholly independent.", "caveats": ["The learned potential treated Tb as Y. DFT has Tb with its 4f shell in the core, so the edges leave out any 4f levels.", "By our own rule, a cell is partly crystallised if its cations' strongest Bragg peak is over half a perfect crystal's. Glassy ones have 0.15 to 0.4 of it, and some lie between.", "The hybrid's gaps of these glasses can miss those of real films by about 2 eV either way. Silica's is 9.9 eV against a measured 8.9 (Afanas'ev and Stesmans, 2000), and MgO's barriers on GaN are 2.3 eV for holes and 0.1 for electrons, against a measured 1.2 and 2.8 (Supardan and colleagues, 2019)."], "quench_ps": 13.8, "partly_crystallised": false, "density_g_cm3": 6.064, "optical_permittivity_zz": 4.394, "gap_ev": {"r2scan": 3.675, "hse06": 4.888, "dielectric_dependent_pbe0": 5.437, "dielectric_dependent_pbe0_with_vibrations": 5.074}, "cations": {"Tb": {"anions_around": 7.222, "median_bond_angstrom": 2.35}, "Ti": {"anions_around": 5.278, "median_bond_angstrom": 1.927}}, "largest_force_left_ev_angstrom": 0.043, "structure_from_learned_potential": {"lattice_angstrom": [[10.91, 0.0, 0.0], [0.0, 10.91, 0.0], [0.0, 0.0, 10.91]], "sites_fractional": [["O", 0.6275, 0.1499, 0.8051], ["Ti", 0.9976, 0.267, 0.7969], ["O", 0.0331, 0.0995, 0.8016], ["O", 0.0324, 0.4056, 0.4422], ["Ti", 0.0294, 0.5548, 0.3282], ["Ti", 0.0965, 0.5168, 0.7965], ["O", 0.6101, 0.6799, 0.5039], ["Ti", 0.6433, 0.6822, 0.6802], ["O", 0.9751, 0.5494, 0.6942], ["O", 0.43, 0.4949, 0.5707], ["Tb", 0.7192, 0.0456, 0.2164], ["O", 0.484, 0.722, 0.0363], ["O", 0.5153, 0.6433, 0.7859], ["O", 0.326, 0.1018, 0.0689], ["O", 0.7893, 0.3843, 0.0619], ["Tb", 0.2453, 0.7387, 0.2631], ["Tb", 0.4937, 0.0764, 0.9497], ["Tb", 0.7296, 0.8144, 0.972], ["O", 0.0761, 0.0792, 0.0391], ["Tb", 0.9883, 0.3057, 0.0921], ["O", 0.8122, 0.7246, 0.175], ["O", 0.8128, 0.301, 0.4347], ["Ti", 0.9455, 0.028, 0.946], ["Tb", 0.3039, 0.2678, 0.1877], ["O", 0.2594, 0.8298, 0.434], ["O", 0.2307, 0.853, 0.9723], ["O", 0.3461, 0.2487, 0.5778], ["O", 0.8303, 0.9783, 0.0626], ["O", 0.7642, 0.063, 0.5922], ["Ti", 0.2992, 0.332, 0.9069], ["Ti", 0.6791, 0.9928, 0.7385], ["O", 0.8771, 0.1965, 0.9374], ["Tb", 0.525, 0.5262, 0.9905], ["O", 0.9889, 0.8509, 0.9948], ["O", 0.18, 0.3253, 0.0251], ["O", 0.5982, 0.4957, 0.1782], ["O", 0.6087, 0.869, 0.3239], ["O", 0.8722, 0.9176, 0.2944], ["O", 0.6062, 0.1347, 0.3694], ["Ti", 0.9716, 0.2493, 0.3621], ["Ti", 0.7629, 0.5346, 0.1654], ["Tb", 0.7729, 0.7557, 0.3821], ["Tb", 0.1279, 0.7388, 0.5711], ["O", 0.8267, 0.9612, 0.8115], ["O", 0.4042, 0.3482, 0.3566], ["O", 0.895, 0.3021, 0.6808], ["Ti", 0.4416, 0.1886, 0.4406], ["O", 0.4445, 0.0407, 0.5535], ["Tb", 0.8199, 0.529, 0.8475], ["Ti", 0.7198, 0.2668, 0.9637], ["O", 0.3562, 0.8903, 0.1817], ["O", 0.8838, 0.189, 0.232], ["O", 0.9525, 0.6377, 0.4539], ["O", 0.3522, 0.7459, 0.6453], ["O", 0.6212, 0.8629, 0.6367], ["O", 0.2246, 0.6482, 0.8338], ["O", 0.7442, 0.5554, 0.3437], ["Ti", 0.7086, 0.1879, 0.4925], ["Tb", 0.4722, 0.84, 0.4867], ["O", 0.9395, 0.4724, 0.2109], ["O", 0.5847, 0.911, 0.8639], ["O", 0.199, 0.5567, 0.3518], ["Tb", 0.1557, 0.0069, 0.4043], ["O", 0.1997, 0.5411, 0.6293], ["O", 0.0075, 0.6265, 0.9105], ["O", 0.0622, 0.8314, 0.7409], ["O", 0.1898, 0.0403, 0.6086], ["Tb", 0.8621, 0.4659, 0.544], ["Ti", 0.0954, 0.7655, 0.8866], ["O", 0.3797, 0.4602, 0.821], ["O", 0.7088, 0.5212, 0.6654], ["O", 0.1223, 0.9208, 0.2156], ["O", 0.4112, 0.3573, 0.0331], ["O", 0.0454, 0.7012, 0.2284], ["Ti", 0.9512, 0.8378, 0.1745], ["O", 0.1182, 0.264, 0.2682], ["Tb", 0.398, 0.8019, 0.854], ["O", 0.9792, 0.4065, 0.8977], ["Ti", 0.3556, 0.5829, 0.6892], ["O", 0.631, 0.1797, 0.0667], ["O", 0.5884, 0.284, 0.5449], ["O", 0.3798, 0.2135, 0.8177], ["O", 0.005, 0.1309, 0.4676], ["O", 0.3654, 0.9868, 0.8], ["Ti", 0.2125, 0.9802, 0.0807], ["Tb", 0.5212, 0.3382, 0.7191], ["Ti", 0.5025, 0.8193, 0.1815], ["Tb", 0.238, 0.4013, 0.4875], ["O", 0.4444, 0.6886, 0.3008], ["Tb", 0.5403, 0.5245, 0.3756], ["O", 0.3293, 0.1194, 0.3428], ["O", 0.5922, 0.9356, 0.0959], ["O", 0.6429, 0.3926, 0.8734], ["O", 0.1557, 0.3474, 0.7726], ["O", 0.7193, 0.6065, 0.0051], ["Tb", 0.9669, 0.003, 0.6374], ["O", 0.0195, 0.8804, 0.4966], ["Ti", 0.3289, 0.0894, 0.6725], ["O", 0.7627, 0.7188, 0.7892]]}, "structure_after_r2scan": {"lattice_angstrom": [[10.613, -0.253, -0.285], [-0.253, 11.121, 0.222], [-0.285, 0.222, 10.993]], "sites_fractional": [["O", 0.6222, 0.1491, 0.7976], ["Ti", 0.9906, 0.2717, 0.8011], ["O", 0.0294, 0.1105, 0.8005], ["O", 0.0309, 0.4057, 0.4467], ["Ti", 0.0317, 0.5541, 0.3336], ["Ti", 0.0993, 0.5202, 0.8014], ["O", 0.6266, 0.6931, 0.5029], ["Ti", 0.6481, 0.6863, 0.6794], ["O", 0.9761, 0.5619, 0.6984], ["O", 0.4343, 0.4938, 0.5676], ["Tb", 0.723, 0.0452, 0.2181], ["O", 0.4944, 0.7217, 0.0359], ["O", 0.5217, 0.6443, 0.7896], ["O", 0.3386, 0.0986, 0.0726], ["O", 0.7854, 0.3892, 0.0616], ["Tb", 0.2459, 0.7388, 0.2652], ["Tb", 0.4949, 0.0707, 0.9451], ["Tb", 0.7287, 0.8139, 0.969], ["O", 0.0881, 0.0609, 0.0328], ["Tb", 0.9887, 0.3231, 0.0978], ["O", 0.8007, 0.7359, 0.1788], ["O", 0.8111, 0.3038, 0.4256], ["Ti", 0.9426, 0.0358, 0.946], ["Tb", 0.3035, 0.2601, 0.1855], ["O", 0.2409, 0.826, 0.4334], ["O", 0.2352, 0.8412, 0.9779], ["O", 0.341, 0.2397, 0.5764], ["O", 0.8353, 0.9773, 0.0661], ["O", 0.761, 0.0662, 0.5935], ["Ti", 0.2955, 0.3238, 0.9023], ["Ti", 0.6711, 0.9991, 0.7352], ["O", 0.8802, 0.1997, 0.9449], ["Tb", 0.525, 0.5264, 0.9832], ["O", 0.9732, 0.8415, 0.9883], ["O", 0.1738, 0.3021, 0.0173], ["O", 0.599, 0.5035, 0.1829], ["O", 0.6272, 0.8754, 0.3218], ["O", 0.901, 0.9294, 0.2895], ["O", 0.5977, 0.1321, 0.3704], ["Ti", 0.9704, 0.2543, 0.3657], ["Ti", 0.7645, 0.5459, 0.1714], ["Tb", 0.8044, 0.7648, 0.3955], ["Tb", 0.1237, 0.7364, 0.5867], ["O", 0.8226, 0.9659, 0.8143], ["O", 0.4064, 0.3413, 0.357], ["O", 0.8828, 0.3086, 0.6822], ["Ti", 0.4344, 0.1836, 0.4393], ["O", 0.4438, 0.0388, 0.5606], ["Tb", 0.8196, 0.5321, 0.8508], ["Ti", 0.7204, 0.2728, 0.9667], ["O", 0.3695, 0.8861, 0.1842], ["O", 0.8859, 0.1943, 0.2295], ["O", 0.9731, 0.6316, 0.4637], ["O", 0.3608, 0.7423, 0.6362], ["O", 0.6175, 0.8639, 0.6404], ["O", 0.224, 0.6545, 0.8193], ["O", 0.7569, 0.562, 0.3546], ["Ti", 0.7061, 0.1911, 0.4914], ["Tb", 0.4797, 0.8462, 0.48], ["O", 0.9351, 0.4787, 0.212], ["O", 0.5801, 0.9131, 0.8598], ["O", 0.2037, 0.549, 0.3377], ["Tb", 0.1174, 0.9872, 0.3935], ["O", 0.2009, 0.5385, 0.6193], ["O", 0.0211, 0.6177, 0.9244], ["O", 0.0585, 0.8346, 0.7478], ["O", 0.1793, 0.0181, 0.5976], ["Tb", 0.8585, 0.4674, 0.5439], ["Ti", 0.0894, 0.767, 0.8944], ["O", 0.3788, 0.456, 0.8143], ["O", 0.708, 0.5275, 0.6654], ["O", 0.1315, 0.9103, 0.2074], ["O", 0.4061, 0.3625, 0.0341], ["O", 0.034, 0.7043, 0.2387], ["Ti", 0.9509, 0.8418, 0.1671], ["O", 0.1208, 0.2853, 0.2741], ["Tb", 0.396, 0.7964, 0.8463], ["O", 0.9777, 0.4093, 0.897], ["Ti", 0.3599, 0.5795, 0.681], ["O", 0.6319, 0.1792, 0.066], ["O", 0.5911, 0.2844, 0.5428], ["O", 0.3736, 0.2107, 0.8198], ["O", 0.9975, 0.1292, 0.4672], ["O", 0.3521, 0.9825, 0.8], ["Ti", 0.228, 0.9709, 0.0796], ["Tb", 0.5162, 0.3332, 0.7125], ["Ti", 0.5168, 0.816, 0.1813], ["Tb", 0.2423, 0.3982, 0.4788], ["O", 0.4509, 0.6927, 0.3085], ["Tb", 0.5478, 0.5322, 0.3814], ["O", 0.3127, 0.1126, 0.3454], ["O", 0.5953, 0.9375, 0.0906], ["O", 0.6385, 0.3924, 0.8714], ["O", 0.1503, 0.3549, 0.7749], ["O", 0.727, 0.6074, 0.006], ["Tb", 0.9626, 0.9987, 0.6441], ["O", 0.9781, 0.863, 0.5066], ["Ti", 0.321, 0.0796, 0.6659], ["O", 0.7737, 0.723, 0.789]]}, "run_times": ["r²SCAN and HSE06 on the channel's crystal in our DFT code (4 atoms): 11 s on 16 vCPUs (Intel Xeon).", "melt, quench and vibrations of the glass with PET-MAD, 6 runs (99 atoms): 1,045 to 2,031 s each on 4 vCPUs (AMD EPYC, Intel Xeon).", "r²SCAN relaxation of the glass in our DFT code, 6 runs (99 atoms): 206 to 1,854 s each on 16 vCPUs (Intel Xeon).", "levels of the glass in our DFT code, once with HSE06 and twice with dielectric-dependent PBE0, 6 runs (99 atoms): 380 to 604 s each on 16 vCPUs (Intel Xeon).", "melt and quench of the insulator on the channel with PET-MAD, 10 runs (287 atoms): 563 to 1,709 s each on 16 vCPUs (AMD EPYC, Intel Xeon).", "r²SCAN relaxation of the stack in our DFT code, 10 runs (377 atoms): 482 to 1,513 s each on 16 vCPUs (Intel Xeon)."]}